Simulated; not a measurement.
{"material": "amorphous Si₆₆Zr₂₂Al₁₂ oxynitride with 66% N", "nominal_atomic_percent": {"Al": 4.88, "N": 39.16, "O": 20.17, "Si": 26.84, "Zr": 8.95}, "how_its_cells_were_made": "The learned potential PET-MAD-S 1.6 cooled 6 melts of about 100 atoms (starting temperature 3800 to 4300 K) at 84 to 94 K/ps, with its pressure corrected to DFT's, to 45% of their starting temperature, and then to 300 K in a few ps. VASP, in r²SCAN+rVV10 without spin, then relaxed each glass's atoms and volume at 0 K. Springs kept the hot anions from pairing. So fast a quench leaves more disorder than a real glass has, and the composition may really crystallise or unmix.", "cell": "Number 3 of 6. One cell's values scatter about the glass's.", "atoms_in_the_cell": {"Al": 5, "N": 39, "O": 21, "Si": 27, "Zr": 9}, "structure": {"method": "A learned potential's quench, last relaxed in r²SCAN+rVV10 by our DFT code.", "cubic_cell_side_angstrom": 10.904, "positions_angstrom": {"Al": [[2.51, 4.57, 5.56], [3.67, 10.77, 2.09], [9.82, 5.52, 8.15], [10.85, 9.57, 5.89], [9.93, 0.1, 9.85]], "N": [[4.94, 9.51, 2.3], [9.41, 8.38, 6.49], [5.94, 6.94, 3.08], [7.38, 4.94, 4.31], [3.76, 7.66, 4.19], [8.95, 2.57, 5.48], [6.79, 1.87, 0.65], [1.74, 6.27, 5.36], [1.08, 7.3, 2.36], [5.04, 8.2, 8.22], [9.36, 0.5, 0.84], [6.03, 9.21, 4.85], [3.07, 9.09, 6.39], [0.68, 10.88, 10.54], [7.31, 10.5, 6.71], [2.09, 2.89, 10.02], [2.77, 9.31, 9.33], [3.55, 5.65, 2.25], [8.58, 5.11, 9.56], [0.92, 8.67, 4.59], [10.6, 4.39, 0.59], [3.04, 0.62, 0.48], [8.86, 6.17, 2.29], [0.61, 9.42, 7.57], [10.73, 4.57, 3.33], [4.45, 7.62, 0.08], [8.44, 3.32, 1.88], [2.21, 5.45, 0.17], [6.54, 3.55, 6.14], [10.87, 1.67, 3.39], [6.33, 4.7, 0.59], [8.43, 0.31, 3.5], [2.47, 0.65, 8.3], [9.85, 0.14, 5.66], [1.62, 2.94, 1.78], [4.72, 1.62, 9.57], [4.36, 4.73, 4.61], [10.78, 4.1, 8.73], [9.15, 5.44, 6.34]], "O": [[7.39, 1.1, 8.98], [10.21, 1.15, 8.37], [4.73, 0.62, 6.87], [2.03, 10.04, 2.4], [5.82, 3.29, 3.02], [4.96, 5.49, 7.39], [9.19, 2.52, 10.3], [7.94, 9.14, 1.79], [9.29, 9.51, 9.16], [6.2, 6.27, 9.5], [6.3, 3.82, 8.87], [10.51, 9.72, 2.4], [4.15, 3.23, 0.82], [2.07, 3.47, 4.21], [3.74, 1.27, 3.11], [10.38, 7.08, 8.58], [8.26, 7.41, 4.54], [4.17, 3.02, 7.44], [6.02, 10.33, 10.54], [7.06, 7.04, 6.97], [1.75, 3.54, 6.73]], "Si": [[1.37, 3.94, 0.33], [5.96, 4.08, 4.58], [6.25, 1.04, 10.11], [8.23, 4.1, 5.6], [8.52, 1.97, 0.78], [5.83, 6.75, 7.98], [4.09, 8.37, 9.56], [8.47, 7.01, 6.16], [2.22, 9.77, 7.69], [2.43, 7.93, 5.28], [9.76, 4.02, 10.06], [2.24, 10.82, 9.99], [4.03, 1.46, 8.01], [4.4, 6.19, 3.62], [8.95, 10.36, 2.14], [3.5, 2.15, 10.69], [7.01, 4.89, 9.92], [10.14, 8.59, 8.13], [9.57, 4.68, 1.99], [5.17, 8.51, 3.65], [0.95, 8.91, 2.9], [6.72, 3.35, 1.56], [5.51, 3.92, 7.46], [7.6, 6.35, 3.35], [9.56, 1.3, 4.42], [0.74, 3.15, 3.26], [2.11, 6.29, 1.61]], "Zr": [[0.97, 2.54, 8.18], [6.17, 8.85, 0.89], [8.05, 9.74, 5.05], [5.38, 9.7, 6.66], [8.53, 1.14, 7.19], [4.41, 5.55, 0.26], [0.03, 6.4, 4.23], [3.61, 3.15, 2.84], [0.83, 0.75, 1.53]]}}, "density": {"method": "The volume that VASP's r²SCAN+rVV10 gave after the learned potential's quench.", "known_error": "It was 4% from the measured density (root mean square) in 45 oxide glasses and dense films.", "g_per_cm3": 3.33}, "thermal_conductivity": {"method": "Calculated by the harmonic theory of Allen and Feldman, in r²SCAN+rVV10 without spin, by our plane-wave PAW DFT code. That relaxed the cell's atoms again at its volume, to 0.003 eV/Å, and found its force constants by perturbation theory, at 500 eV and Γ. They were interpolated to 4×4×4 wavevectors, with the long-ranged forces of the Born charges. A mode's diffusivity sums its couplings to the others by the heat flux, and we gave that sum's delta function a Gaussian's standard deviation of 1.5 meV, which is four spacings of the lower half of the modes. The modes have Bose–Einstein statistics, and the structure is frozen at every temperature. Anharmonicity, the long free paths of sound waves, any electrons' heat and a film's interfaces are left out.", "known_error": "It usually reads low, and it failed its check on films. For about 55 bulk oxide glasses at room temperature, it gave a median 0.8 of the measured value, and 0.65 to 1.1 for eight in ten. About a quarter of those were measured as diffusivities, which we multiplied by our own heat capacities. For 19 oxide and nitride films the median was 0.8 too, but that range was 0.5 to 1.6, and it predicted the changes between one laboratory's films no better than assuming none. In–Zn and In–Ga–Zn oxides read 0.45 to 0.75, and no oxide of Hf or Zr could be checked. Other temperatures are nearly unchecked, and the cold values can be much lower still, as Si₃N₄'s was at 100 K.", "at_300_k_w_per_m_k": 0.924, "along_x_y_and_z_at_300_k_w_per_m_k": [0.977, 0.933, 0.861], "by_temperature_w_per_m_k": {"100 K": 0.401, "150 K": 0.592, "200 K": 0.735, "250 K": 0.843, "300 K": 0.924, "400 K": 1.03, "500 K": 1.1, "600 K": 1.14}}, "dielectric_response": {"method": "Perturbation theory in r²SCAN+rVV10 by our DFT code, on a shifted 2×2×2 mesh, with the ions' part from the harmonic modes at Γ. One soft mode can dominate that part in a cell.", "known_error": "These weren't themselves checked against measurements. In 356 oxide cells both constants were a median 2% above those of a method in VASP, whose static constant erred by about 25% against measured oxides. That one was 1.6 to 1.8 times too high for five of nine films with much La or Zr, and only 0.4 to 0.6 of the four highest measured constants, those of Nb₂O₅, SrTa₂O₆, LaLuO₃ and a bismuth borate.", "electronic_dielectric_constant": 3.98, "static_dielectric_constant": 11.9, "mean_born_charges_e": {"Al": 2.89, "N": -2.49, "O": -2.11, "Si": 3.23, "Zr": 4.39}}, "run_times": ["r²SCAN+rVV10 relaxation, perturbation theory with a field and Allen–Feldman sums in our DFT code (101 atoms): 433 s on 16 vCPUs (AMD EPYC)."]}